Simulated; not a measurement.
{"formula": "Eu2AtBr3", "space_group": "P6_3mc", "property": "band gap", "method": {"name": "HSE06, without phonons or spin–orbit coupling, but for the values that name the coupling", "program": "our DFT code", "known_error": "In our tests on three rock-salt chalcogenides of divalent europium, HSE06's gap was 1 to 1.5 eV narrower than the measured one, and we have no test on its other compounds."}, "notes": ["The least direct gap is taken within one spin.", "With divalent europium this gap depends on the code: VASP's is usually about 0.3 eV narrower than our DFT code's.", "That is with the moments along c, and is only an estimate, since a magnet's band edges may be other states in the two methods.", "The remaining notes are on the crystal's structure and ground state.", "Nearly all the compounds of At from which the hull is built are copies of like elements' compounds, so a missing competing phase is likelier than usual.", "r²SCAN can make the volume of a compound of divalent Eu 5% too small. Spin–orbit coupling, left out unless a result names it, is strong in At. In our r²SCAN tests it raised four astatides' formation energies by 0.2 eV per At atom, lowered KAtF₄'s by as much, and narrowed the astatides' gaps by up to 0.9 eV.", "r²SCAN puts europium's filled 4f states too high, so the real gap may be much wider than r²SCAN's.", "r²SCAN+rVV10 can choose the wrong magnetic order, or give one to a crystal that really has none."], "caution": "The crystal's structure or ground state is in some doubt; see the notes after the results.", "structure": {"cell": {"a": 4.537, "c": 25.394}, "sites": [["Eu", "2b", "1/3", "2/3", 0], ["Eu", "2b", "1/3", "2/3", 0.2668], ["At", "2b", "1/3", "2/3", 0.5802], ["Br", "2a", 0, 0, 0.2069], ["Br", "2a", 0, 0, 0.4414], ["Br", "2b", "1/3", "2/3", 0.8276]], "relaxed_in": "r²SCAN+rVV10", "starting_structure": "a guess, made by putting other elements into another crystal's structure, with its cell estimated from like compounds, by learned potentials and a fit to DFT's volumes"}, "values": {"band_gap_eV": 3.09, "gap_type": "indirect", "valence_top_at": "Γ", "conduction_bottom_at": "M", "least_direct_gap_eV": 3.12, "least_direct_gap_at": "Γ", "band_gap_with_spin_orbit_eV": 2.85}, "ground_state": {"method": "r²SCAN+rVV10", "program": "our DFT code", "energy_above_hull_meV_per_atom": 62, "band_gap_eV": 1.07, "band_gap_with_spin_orbit_eV": 0.82, "magnetic_order": "ferromagnetic", "kind_of_order_is_decided_in_this_method": false}, "notes_on_the_results": {"notes": ["Both edges belong to the majority spin.", "The gap with spin–orbit coupling is HSE06's, less the 0.24 eV that the coupling takes from the gap in r²SCAN+rVV10 on this structure.", "The coupling changes the ground state's gap by at most a third, and on average narrows its direct gaps by under a third of the least one, so the bands are taken not to be inverted by it.", "The remaining notes are on the crystal's structure and ground state.", "The magnetic order is undecided, since the lowest states are too close to rank with confidence.", "The gap depends on the order: in r²SCAN+rVV10 and on the same k-points, another state, with opposed spins and no net moment, has a gap that is 0.05 eV wider."]}, "run_times": {"this_property": ["Our DFT code, HSE06 single point with band energies (12 atoms, 25 k-points, bands at 6 k-points, spin-polarised): 2.7 min on 16 vCPUs (Intel Xeon)."]}}